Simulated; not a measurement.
{"formula": "Li2MgHfS4", "space_group": "I-4m2", "property": "orbital make-up of the electronic states", "method": {"name": "r²SCAN, with Löwdin's projections of the states", "program": "our DFT code", "known_error": "In our tests on 61 crystals, our DFT code and VASP agreed within 0.05 eV on a centre and 1 point on a share nine times in ten, but another choice of orbitals often changes a share by 10 to 60% of itself, and typically moves a centre by 0.1 eV, or by 0.3 for an early metal's d and 0.7 for a metal's p."}, "notes": ["Our DFT code projects the states on free atoms' orbitals, made orthogonal by Löwdin's method, and our own script averages over energy, so counts and shares are approximate.", "A shell's centre is the mean energy of the middle 80% of its filled states, over all its element's atoms, and its marks are the means around their 10% and 90% points. Its count includes its share of the bonds, so a formally empty shell has one too.", "Energies are from the valence-band top, and states are counted down to −17 eV. A shell may have gaps between its marks, so its centre is a mean and needn't be a level. Weight in a distant band can pull a mark far out, and the centre too.", "The shares of the highest filled and the lowest empty state are means over any states that are degenerate with them. Those within 0.3 eV can differ, since a flatter band nearby can outweigh that state.", "The rest of the states lies in shells that aren't named, such as most elements' outer s, or in no orbital, as between the atoms. Most metals' empty p shells aren't projected on, so their neighbours' counts and shares take in part of that weight.", "These states are calculated without spin–orbit coupling, which would split Hf 5d.", "The remaining notes are on the crystal's structure and ground state.", "The gap in r²SCAN is typically 20 to 30% too narrow, by our tests."], "structure": {"cell": {"a": 5.141, "c": 10.625}, "sites": [["Li", "2a", 0, 0, 0], ["Li", "2c", 0, 0.5, 0.25], ["Mg", "2b", 0, 0, 0.5], ["Hf", "2d", 0, 0.5, 0.75], ["S", "4e", 0, 0, 0.2557], ["S", "4f", 0, 0.5, 0.5145]], "relaxed_in": "r²SCAN", "starting_structure": "a calculated one, made by putting other elements into a structure from the Materials Project or the Crystallography Open Database and relaxing it with the learned potential PET-OMat"}, "values": {"filled_shells": {"Hf 5d": {"electrons_per_atom": 2.6, "centre_eV": null, "lower_mark_eV": null, "upper_mark_eV": -1.6}, "S 3p": {"electrons_per_atom": 5.1, "centre_eV": -2.24, "lower_mark_eV": -4.2, "upper_mark_eV": -0.6}}, "shares_within_0.3_eV_of_the_valence_band_top_percent": {"S 3p": 96, "Hf 5d": 2, "the rest": 2}, "shares_within_0.3_eV_of_the_conduction_band_bottom_percent": {"Hf 5d": 91, "S 3p": 4, "the rest": 5}, "shares_of_the_highest_filled_state_percent": {"S 3p": 96, "Hf 5d": 3, "the rest": 1}, "shares_of_the_lowest_empty_state_percent": {"Hf 5d": 95, "the rest": 5}}, "ground_state": {"method": "r²SCAN", "program": "our DFT code", "energy_above_hull_meV_per_atom": 51, "magnetic_order": "none"}, "notes_on_the_results": {"notes": ["Part of Hf 5d lies far down, among the s bands, which pull its lower mark down to −11.6 eV, and can pull its centre too, which comes out at −3.99 eV, so neither is given as a value."]}, "run_times": {"this_property": ["Our DFT code, r²SCAN single point with density of states (8 atoms, 6×6×6 k-mesh, 12×12×12 k-mesh for the density of states): 20 s on 16 vCPUs (Intel Xeon)."]}}